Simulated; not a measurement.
{"formula": "BiCoSeO6", "space_group": "P-31c", "property": "Bader charges", "method": {"name": "r²SCAN+U (U = 2.3 eV on Co), with Bader's analysis of the density", "program": "our DFT code", "known_error": "In our tests on over 100 crystals, our DFT code's and VASP's mean charges of an element differed by 0.01 e in the median, and by about 0.3 e at most, in perchlorates, where our DFT code's match a calculation with all the electrons."}, "notes": ["A Bader charge is not an oxidation state: in a salt it's usually smaller, and in an alloy it also counts how the atoms share the space.", "Our own script averages the atoms' charges, and gives any maximum of the density on a bond between two like atoms of a non-metal or metalloid to those atoms.", "The values leave out spin–orbit coupling.", "The remaining notes are on the crystal's structure and ground state.", "In a compound of low-spin Fe, Co or Ni without moments, the gap in r²SCAN+U can be too wide as well as too narrow.", "With spin–orbit coupling a gap in r²SCAN+U is usually too narrow, so it needn't be nearer the real one than the gap without."], "structure": {"cell": {"a": 4.902, "c": 10.017}, "sites": [["Bi", "2b", 0, 0, 0], ["Co", "2c", "1/3", "2/3", 0.25], ["Se", "2d", "2/3", "1/3", 0.25], ["O", "12i", 0.0131, 0.3821, 0.6477]], "relaxed_in": "r²SCAN+U (U = 2.3 eV on Co)", "starting_structure": "a guess, made by putting other elements into another crystal's structure, and relaxing or resizing it with learned potentials"}, "values": {"mean_charges_e": {"Bi": 2.15, "Co": 1.54, "Se": 2.87, "O": -1.09}, "mean_basin_volumes_Å3": {"Bi": 17.4, "Co": 7.2, "Se": 6.4, "O": 12.2}}, "ground_state": {"method": "r²SCAN+U", "program": "our DFT code", "energy_above_hull_meV_per_atom": 38, "magnetic_order": "none"}, "run_times": {"this_property": ["Our DFT code, r²SCAN+U single point with Bader charges (18 atoms, 256 k-points): 36 s on 4 vCPUs (AMD EPYC)."]}}